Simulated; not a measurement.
{"formula": "KTaI3Cl3", "space_group": "R3m", "property": "band gap", "method": {"name": "HSE06, without phonons or spin–orbit coupling, but for the values that name the coupling", "program": "dft", "known_error": "We have no test on such crystals, and in our tests on other compounds of early transition metals HSE06 was usually wider than the measured gap, mostly an edge of absorption, by 0.4 to 1.0 eV."}, "notes": ["The change that spin–orbit coupling makes to the gap is from HSE06 made self-consistent with it.", "Coordinates of k are in the reciprocal axes of the conventional cell."], "caution": "The crystal's structure or ground state is in some doubt; see the notes after the results.", "values": {"band_gap_eV": 1.95, "gap_type": "direct", "valence_top_at": "Γ", "conduction_bottom_at": "Γ", "least_direct_gap_eV": 1.95, "band_gap_with_spin_orbit_eV": 1.61, "least_direct_gap_with_spin_orbit_eV": 1.61}, "structure": {"cell": {"a": 7.801, "c": 17.716}, "sites": [["K", "3a", 0, 0, 0], ["Ta", "3a", 0, 0, 0.2357], ["I", "9b", 0.1652, 0.8348, 0.3261], ["Cl", "9b", 0.1902, 0.8098, 0.8264]], "relaxed_in": "r²SCAN+rVV10", "starting_structure": "a calculated one, made by putting other elements into a structure from the Materials Project or the Crystallography Open Database and relaxing it with the learned potential PET-OMat"}, "ground_state": {"method": "r²SCAN+rVV10", "program": "dft", "energy_above_hull_meV_per_atom": 68, "band_gap_eV": 1.37, "band_gap_with_spin_orbit_eV": 1.05, "magnetic_order": "none"}, "notes_on_the_results": {"notes": ["The conduction bands are as low at the zone-boundary point k = (0, 0.5, 1), to within 0.01 eV.", "The remaining notes are on the crystal's structure and ground state.", "The crystal's relaxation moved far from the starting structure."]}, "run_times": {"this_property": ["HSE06 single point with band energies (8 atoms, 4×4×4 k-mesh, bands at 2 k-points): 58 s on 16 vCPUs (Intel Xeon).", "HSE06 single point (8 atoms, 16 k-points): 9 s on 16 vCPUs (Intel Xeon).", "HSE06+SOC single point (8 atoms, 16 k-points): 59 s on 16 vCPUs (Intel Xeon).", "Together these used 34 vCPU-minutes."]}}